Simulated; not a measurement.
{"formula": "C24H20Mn3N10O10", "space_group": "P-1", "property": "effective masses", "method": {"name": "r²SCAN+rVV10 without spin–orbit coupling or phonons, as the bare bands' conductivity masses, averaged over each edge's carriers at 300 K", "program": "The DFT code and BoltzTraP2 26.3.1"}, "notes": ["A carrier's mass is the harmonic mean over directions.", "The distance to the next band is the least at one k-point, among the states within 0.1 eV of the edge.", "A density-of-states mass is that of one band with both spins which would hold as many carriers.", "The moments are held in their order, which a real crystal may have lost at 300 K. Another order, even of nearly the same energy, can halve or double a heavy mass.", "Values are capped at 50 mₑ. A heavier mass is only rough, and the interpolation's noise can make it far too light.", "Coordinates of k are in the reciprocal axes of the conventional cell.", "The remaining notes are on the crystal's structure and ground state.", "r²SCAN makes azides too stable beside N₂. So an azide can seem stable though the real one would release energy by giving off N₂.", "Without a U, the gap in r²SCAN+rVV10 of a compound with moments on an open d shell can be several times too narrow.", "r²SCAN+rVV10 can choose the wrong magnetic order, or give one to a crystal that really has none."], "caution": "Some of these results are doubtful; see the notes after them.", "structure": {"cell": {"a": 6.427, "b": 10.026, "c": 11.469, "alpha": 72.08, "beta": 75.03, "gamma": 86.02}, "sites": [["Mn", "1a", 0, 0, 0], ["Mn", "2i", 0.2694, 0.1637, 0.1801], ["C", "2i", 0.0095, 0.4918, 0.6664], ["C", "2i", 0.0179, 0.3827, 0.305], ["C", "2i", 0.0814, 0.6293, 0.2416], ["C", "2i", 0.1455, 0.0212, 0.7032], ["C", "2i", 0.194, 0.6209, 0.123], ["C", "2i", 0.2122, 0.4906, 0.1021], ["C", "2i", 0.2771, 0.084, 0.467], ["C", "2i", 0.2709, 0.1138, 0.5786], ["C", "2i", 0.3037, 0.7465, 0.0222], ["C", "2i", 0.3786, 0.2337, 0.5706], ["C", "2i", 0.4858, 0.2793, 0.346], ["C", "2i", 0.4873, 0.3172, 0.4522], ["O", "2i", 0.0289, 0.9272, 0.7008], ["O", "2i", 0.1643, 0.0463, 0.8017], ["O", "2i", 0.2639, 0.8655, 0.0403], ["O", "2i", 0.3945, 0.952, 0.2088], ["O", "2i", 0.434, 0.7274, 0.9265], ["N", "2i", 0.1286, 0.3732, 0.1915], ["N", "2i", 0.1844, 0.1756, 0.0046], ["N", "2i", 0.2763, 0.2641, 0.9111], ["N", "2i", 0.3665, 0.35, 0.8228], ["N", "2i", 0.3806, 0.165, 0.3528], ["H", "2i", 0.0479, 0.7151, 0.6257], ["H", "2i", 0.0669, 0.7297, 0.2599], ["H", "2i", 0.1005, 0.4891, 0.5734], ["H", "2i", 0.1944, -0.0077, 0.4693], ["H", "2i", 0.3012, 0.4804, 0.0112], ["H", "2i", 0.3648, 0.9129, 0.146], ["H", "2i", 0.3755, 0.2609, 0.6555], ["H", "2i", 0.429, 0.5878, 0.5594], ["H", "2i", 0.4329, 0.6574, 0.7482], ["H", "2i", 0.449, 0.0486, 0.804]], "relaxed_in": "r²SCAN+rVV10", "starting_structure": "a measured one from the Crystallography Open Database"}, "values": {"electron_mass_mₑ": 7.1, "electron_masses_by_direction_mₑ": {"at 21° from [11−1]": 3.9, "at 13° from [1−1−1]": 7.2, "at 21° from [101]": 32}, "electron_density_of_states_mass_mₑ": 6.8, "effective_density_of_conduction_states_at_300_K_per_cm3": 4.4e+20, "conduction_bottom_at": "Γ", "distance_to_the_next_conduction_band_of_its_spin_eV": 0.02, "distance_to_the_conduction_bottom_of_the_other_spin_eV": 0.02, "hole_mass_mₑ": 27, "hole_masses_by_direction_mₑ": {"at 4° from c": 12, "at 24° from [110]": "over 50", "at 14° from [1−10]": "over 50"}, "hole_density_of_states_mass_mₑ": 9.1, "effective_density_of_valence_states_at_300_K_per_cm3": 6.9e+20, "valence_top_at": "zone-boundary point k = (0.5, 0.5, 0.5)", "distance_to_the_next_valence_band_of_its_spin_eV": 0.0, "distance_to_the_valence_top_of_the_other_spin_eV": 0.12}, "ground_state": {"method": "r²SCAN+rVV10", "program": "dft", "energy_above_hull_meV_per_atom": 233, "magnetic_order": "ferrimagnetic", "kind_of_order_is_decided_in_this_method": false}, "notes_on_the_results": {"notes": ["Holes, whose edge lies at the zone-boundary point k = (0.5, 0.5, 0.5): 11.7 mₑ at 4° from c, 60 at 24° from [110] and 140 at 14° from [1−10], with a harmonic mean of 27.5. Their density-of-states mass, that of one band with both spins which would hold as many carriers as all their valleys do, is 9.11 mₑ. At the edge's own wavevector, the next band of its spin lies 0.08 eV lower. Among the states within 0.1 eV of the edge, that vertical distance falls to zero. The other spin's edge lies about 0.12 eV lower.", "The gap of these bands, 1.54 eV, is well under HSE06's, 2.93, so their edges may be other states than the real ones, or have other shapes.", "The remaining notes are on the crystal's structure and ground state.", "Its volume ends 8% smaller than in the measured structure from which it began.", "The magnetic order is undecided, since the lowest states are too close to rank with confidence."], "on_the_method": {"known_error": "We have no test on magnets or on bands as narrow as its electrons' and holes', whose masses depend strongly on the functional, and whose real carriers often hop as small polarons."}}, "run_times": {"this_property": ["r²SCAN+rVV10 single point with band energies, 6 runs (67 atoms, 72 k-points, spin-polarised): from 48 s (bands at 1 k-point) to 5.0 min (bands at 320 k-points) on 16 vCPUs (AMD EPYC), summing to 20 min.", "BoltzTraP2, band interpolation and Boltzmann transport (67 atoms, 16 bands, 515 irreducible k-points): 6 s on 4 vCPUs (AMD EPYC).", "Together these used 5.3 vCPU-hours."]}}